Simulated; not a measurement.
{"material": "amorphous SiO₂/largely crystalline HfO₂ with an oxide layer of 50% Hg and 50% Sc", "family": "dipole layers between amorphous silica and largely crystalline hafnia", "design": {"dopant": "Sc", "codopant": "Hg", "share": 50}, "added_cations_1e14_per_cm2": {"Hg": 3.63, "Sc": 3.63}, "method": "Learned potentials made this structure. NEP89 quenched the two films, and PET-MAD relaxed them, and then, with every mass set to 25 u, melted the middle of the stack at 5000 K, held it at 3200 K for 4.5 ps, cooled it to 1400 K in 9 ps and then to 100 K, and relaxed it. r²SCAN at 500 eV (PAW, Γ point, dipole correction) then relaxed it for up to 12 steps, towards 0.12 eV/Å. Atoms tagged 0 stayed where the potentials put them, and those tagged 2 moved as one body. The undoped stacks' and crystalline oxides' values were calculated beforehand in the DFT code, with the same PAW files. A threshold shift is the vacuum step of a blank, which is the same stack with a layer of HfO₂, less this stack's.", "check_against_measurements": "This method missed its check: for six elements, differences between mean shifts were 0.32 V off, where 0.25 was allowed and predicting no change gives 0.44. That supports a large change's direction, and not its size. The other quantities are unchecked. No measured shift was compared for Hg. Measured with Sc alone, in other stacks: −0.05 V for a whole film of its oxide, with fixed charge taken out (Adachi et al., ECS Transactions 11(4), 157, 2007).", "limits": "There is no silicon channel, gate metal or fixed charge, and the layer was put at the interface by hand. The potentials have no explicit long-range electrostatics. PET-MAD's energies favour large dipoles more than r²SCAN's do, so it probably exaggerates differences between layers. The slab's free faces can set its gap. The melt's height is fixed by an assumed volume for each oxide, which the added thickness mostly repeats.", "note": "This is one small glass. Its step scatters from glass to glass by 0.6 to 1.2 V, depending on the layer, so only the mean of many is a prediction. A state's shares are as the DFT code divides it among the atoms, and another division would give other shares.", "zero_of_the_shifts": "The blank only adds HfO₂ to HfO₂, which should shift nothing, yet its vacuum step lies 0.26 ± 0.05 V from that of the stack with no layer, for an unknown cause. So the zero of these shifts is unsure by about that much, and those from the blank were mostly more negative than the measured ones.", "r2SCAN": {"vacuum_step_hafnia_less_silica_eV": -0.929, "slab_gap_eV": 2.399, "highest_filled_state_shares": {"Si": 0.0, "O": 0.95, "Hf": 0.05, "Sc": 0.0, "Hg": 0.0}, "lowest_empty_state_shares": {"Si": 0.04, "O": 0.52, "Hf": 0.03, "Sc": 0.01, "Hg": 0.41}, "threshold_shift_V": -0.904, "largest_force_left_eV_per_angstrom": 0.117, "dopants": {"Hg": {"effective_coordination_number": 3.13, "oxygen_bond_angstrom": 2.148, "share_of_its_oxygens_on_Si": 0.92, "share_of_its_oxygens_on_Hf": 0.25}, "Sc": {"effective_coordination_number": 4.87, "oxygen_bond_angstrom": 2.071, "share_of_its_oxygens_on_Si": 0.5, "share_of_its_oxygens_on_Hf": 0.56}}, "Si_O_Si_bridges": 38, "oxygens_on_one_Si": 20, "O_O_bonds": 0}, "structure_from_the_learned_potentials": {"cell_angstrom": [10.5, 10.5, 29.0], "elements": "Si O O O O Si O Si O O O O O O O O Si O O O O Si Si O Si Si Si Si O O O O O O O O O Si O O O Si Si O O O Si O Si Si Si Si O O Si O O O O O O O Si Si O O Si Si O Si O O Hf O O O Hf O O Hf O Hf Hf Hf O O O Hf Hf Hf O O O O O O O O O O O Hf O Hf Hf O O O Hf Hf O Hf O Hf O O O O O Hf Hf O O O O O Hf O O O O Hf Hf O Hf O O O O O O O Hf Hf O Sc O Sc O O Sc Hg O Hg O Hg Hg O O O O Sc", "tags": "111110011001101000000000011101110111111111001001100110110110101100000001212111111121211212121212122122221121111111212222212221112212211122221222111111111111111111", "positions_angstrom": [[2.764, 9.046, 14.103], [5.828, 7.087, 11.912], [7.09, 0.252, 12.413], [2.366, 9.849, 15.473], [3.973, 10.267, 10.526], [8.188, 0.898, 6.88], [1.486, 5.811, 5.231], [2.535, 9.633, 11.047], [0.103, 6.665, 11.547], [5.612, 6.841, 7.228], [10.018, 4.666, 8.49], [6.69, 5.426, 9.335], [0.606, 5.425, 14.147], [2.063, 1.444, 7.851], [8.632, 9.304, 10.549], [3.98, 1.221, 5.902], [5.26, 0.381, 6.473], [0.76, 6.857, 7.546], [5.217, 0.581, 8.074], [10.128, 4.132, 5.984], [8.543, 2.496, 7.207], [6.962, 6.324, 8.026], [1.515, 7.2, 6.14], [6.756, 0.891, 6.068], [4.861, 9.972, 9.182], [1.635, 6.617, 11.061], [9.599, 2.44, 10.598], [4.306, 1.89, 15.242], [9.312, 0.175, 5.906], [2.499, 9.833, 12.675], [7.745, 5.108, 11.66], [5.659, 3.586, 10.663], [3.102, 7.544, 6.354], [8.744, 0.78, 18.16], [1.957, 7.645, 14.075], [2.322, 8.061, 10.782], [6.249, 9.438, 9.793], [6.864, 6.158, 12.635], [1.472, 10.453, 10.149], [10.414, 1.787, 9.321], [8.19, 3.112, 10.019], [2.077, 6.058, 13.785], [1.259, 4.335, 5.944], [4.125, 8.691, 8.489], [1.728, 5.717, 9.73], [7.865, 5.227, 7.161], [2.407, 1.551, 6.221], [9.656, 7.77, 15.276], [8.617, 8.297, 14.187], [0.943, 5.465, 8.368], [9.067, 4.085, 7.239], [7.732, 9.171, 9.203], [9.215, 5.587, 17.801], [0.387, 9.993, 7.77], [8.577, 10.263, 11.88], [8.165, 6.908, 13.343], [1.448, 0.438, 5.525], [9.248, 9.381, 13.101], [2.476, 5.836, 12.231], [7.754, 7.709, 8.459], [9.335, 1.152, 11.579], [8.077, 10.421, 8.225], [7.081, 4.25, 10.376], [9.12, 3.065, 15.903], [0.643, 8.482, 5.588], [5.111, 9.277, 6.149], [0.287, 9.986, 6.147], [4.492, 8.036, 7.032], [2.027, 2.975, 5.487], [0.948, 0.635, 8.771], [1.867, 4.512, 7.448], [6.23, 5.104, 13.694], [8.446, 9.757, 22.23], [5.908, 9.743, 20.088], [4.565, 9.75, 23.717], [6.495, 4.224, 18.474], [10.345, 1.051, 19.477], [6.248, 1.199, 18.53], [8.678, 9.669, 20.197], [10.001, 4.493, 19.568], [0.864, 7.906, 17.985], [2.184, 6.417, 18.409], [0.611, 0.995, 23.327], [2.972, 4.185, 16.255], [7.331, 1.008, 21.947], [8.642, 6.252, 20.126], [1.366, 5.242, 16.919], [5.863, 1.003, 23.341], [4.752, 8.116, 19.594], [3.203, 6.241, 22.236], [3.333, 9.683, 20.131], [1.756, 9.743, 23.755], [3.458, 6.277, 20.078], [4.565, 6.244, 23.718], [0.742, 6.098, 19.778], [1.758, 6.24, 23.755], [6.0, 8.555, 17.829], [7.011, 6.256, 23.769], [1.76, 2.741, 23.754], [6.637, 6.152, 16.477], [4.615, 4.5, 21.753], [0.614, 7.993, 23.332], [4.612, 0.998, 21.755], [0.612, 4.493, 23.331], [6.622, 4.545, 15.49], [1.022, 0.771, 17.914], [4.568, 2.752, 23.71], [5.943, 6.46, 19.644], [7.645, 2.569, 18.292], [10.04, 7.977, 19.623], [4.06, 1.724, 13.661], [4.565, 0.829, 19.594], [5.264, 0.693, 15.736], [7.453, 6.493, 18.273], [9.858, 1.007, 21.743], [4.019, 2.774, 19.927], [9.863, 8.002, 21.748], [4.616, 7.992, 21.758], [9.816, 9.756, 23.701], [5.862, 4.503, 23.343], [8.449, 6.256, 22.236], [8.543, 8.188, 18.205], [7.334, 8.004, 21.95], [7.011, 2.754, 23.763], [7.008, 9.754, 23.76], [0.663, 9.691, 19.873], [4.828, 4.646, 19.615], [3.189, 5.344, 14.713], [2.085, 0.993, 21.939], [9.817, 6.251, 23.709], [8.549, 2.893, 20.031], [8.447, 2.757, 22.232], [3.201, 9.744, 22.238], [0.648, 2.907, 19.719], [7.399, 9.848, 18.707], [7.316, 9.013, 14.858], [9.86, 4.505, 21.747], [2.089, 7.991, 21.946], [7.333, 4.51, 21.952], [2.085, 4.492, 21.941], [3.741, 4.933, 17.914], [9.819, 2.753, 23.703], [5.864, 8.0, 23.345], [3.201, 2.744, 22.233], [8.817, 4.525, 15.194], [4.626, 9.374, 16.463], [7.496, 2.638, 16.082], [9.808, 5.207, 12.503], [4.33, 8.775, 14.439], [4.949, 3.391, 15.681], [10.146, 6.061, 16.038], [5.753, 9.079, 12.674], [9.549, 3.156, 17.45], [4.934, 2.658, 12.195], [3.84, 0.106, 17.869], [7.441, 0.67, 14.781], [0.826, 0.744, 15.549], [10.26, 3.589, 11.511], [2.834, 2.223, 15.919], [3.467, 7.958, 17.946], [9.763, 1.959, 14.943], [2.027, 9.646, 18.348]]}, "structure_after_r2SCAN": {"cell_angstrom": [10.5, 10.5, 29.0], "elements": "Si O O O O Si O Si O O O O O O O O Si O O O O Si Si O Si Si Si Si O O O O O O O O O Si O O O Si Si O O O Si O Si Si Si Si O O Si O O O O O O O Si Si O O Si Si O Si O O Hf O O O Hf O O Hf O Hf Hf Hf O O O Hf Hf Hf O O O O O O O O O O O Hf O Hf Hf O O O Hf Hf O Hf O Hf O O O O O Hf Hf O O O O O Hf O O O O Hf Hf O Hf O O O O O O O Hf Hf O Sc O Sc O O Sc Hg O Hg O Hg Hg O O O O Sc", "tags": "111110011001101000000000011101110111111111001001100110110110101100000001212111111121211212121212122122221121111111212222212221112212211122221222111111111111111111", "positions_angstrom": [[2.722, 9.011, 14.037], [5.89, 7.108, 11.785], [7.105, 0.214, 12.376], [2.316, 9.796, 15.415], [3.962, 10.28, 10.507], [8.188, 0.898, 6.88], [1.486, 5.811, 5.231], [2.532, 9.634, 11.02], [0.118, 6.671, 11.478], [5.612, 6.841, 7.228], [10.018, 4.666, 8.49], [6.682, 5.404, 9.312], [0.585, 5.382, 14.049], [2.063, 1.444, 7.851], [8.647, 9.286, 10.526], [3.98, 1.221, 5.902], [5.26, 0.381, 6.473], [0.76, 6.857, 7.546], [5.217, 0.581, 8.074], [10.128, 4.132, 5.984], [8.543, 2.496, 7.207], [6.962, 6.324, 8.026], [1.515, 7.2, 6.14], [6.756, 0.891, 6.068], [4.861, 9.972, 9.182], [1.657, 6.624, 11.017], [9.596, 2.425, 10.564], [4.241, 1.872, 15.169], [9.312, 0.175, 5.906], [2.452, 9.827, 12.637], [7.745, 5.07, 11.598], [5.652, 3.546, 10.602], [3.102, 7.544, 6.354], [8.597, 0.79, 18.015], [1.907, 7.621, 14.001], [2.354, 8.061, 10.737], [6.249, 9.437, 9.785], [6.874, 6.15, 12.54], [1.462, 10.457, 10.144], [10.405, 1.782, 9.285], [8.184, 3.076, 9.975], [2.051, 6.036, 13.721], [1.259, 4.335, 5.944], [4.125, 8.691, 8.489], [1.762, 5.709, 9.703], [7.865, 5.227, 7.161], [2.407, 1.551, 6.221], [9.681, 7.74, 15.193], [8.651, 8.257, 14.1], [0.943, 5.465, 8.368], [9.067, 4.085, 7.239], [7.732, 9.17, 9.196], [9.09, 5.582, 17.682], [0.387, 9.993, 7.77], [8.593, 10.249, 11.85], [8.196, 6.864, 13.255], [1.448, 0.438, 5.525], [9.288, 9.35, 13.039], [2.49, 5.831, 12.178], [7.754, 7.709, 8.459], [9.339, 1.142, 11.546], [8.077, 10.421, 8.225], [7.073, 4.209, 10.329], [9.036, 2.996, 15.751], [0.643, 8.482, 5.588], [5.111, 9.277, 6.149], [0.287, 9.986, 6.147], [4.492, 8.036, 7.032], [2.027, 2.975, 5.487], [0.948, 0.635, 8.771], [1.867, 4.512, 7.448], [6.173, 5.104, 13.564], [8.296, 9.791, 22.108], [5.769, 9.764, 19.969], [4.415, 9.784, 23.594], [6.365, 4.23, 18.35], [10.181, 1.088, 19.358], [6.12, 1.245, 18.449], [8.533, 9.712, 20.068], [9.878, 4.516, 19.469], [0.738, 7.934, 17.914], [2.052, 6.436, 18.299], [0.461, 1.029, 23.204], [2.874, 4.162, 16.177], [7.181, 1.042, 21.824], [8.506, 6.285, 19.994], [1.264, 5.243, 16.808], [5.712, 1.037, 23.218], [4.618, 8.138, 19.489], [3.053, 6.275, 22.113], [3.196, 9.706, 20.014], [1.606, 9.777, 23.632], [3.325, 6.306, 19.955], [4.415, 6.278, 23.595], [0.614, 6.112, 19.666], [1.608, 6.274, 23.632], [5.855, 8.569, 17.71], [6.86, 6.29, 23.646], [1.61, 2.776, 23.631], [6.602, 6.125, 16.319], [4.465, 4.534, 21.63], [0.463, 8.027, 23.209], [4.461, 1.032, 21.632], [0.462, 4.527, 23.208], [6.555, 4.521, 15.346], [0.861, 0.784, 17.793], [4.418, 2.786, 23.587], [5.809, 6.483, 19.508], [7.518, 2.586, 18.152], [9.897, 8.013, 19.51], [4.052, 1.66, 13.584], [4.427, 0.864, 19.477], [5.162, 0.665, 15.706], [7.331, 6.505, 18.148], [9.708, 1.041, 21.621], [3.879, 2.811, 19.804], [9.712, 8.036, 21.625], [4.465, 8.026, 21.636], [9.665, 9.79, 23.579], [5.712, 4.537, 23.22], [8.298, 6.29, 22.113], [8.406, 8.209, 18.093], [7.183, 8.039, 21.828], [6.861, 2.788, 23.64], [6.858, 9.788, 23.637], [0.511, 9.738, 19.781], [4.705, 4.672, 19.499], [3.155, 5.335, 14.664], [1.934, 1.027, 21.816], [9.667, 6.285, 23.586], [8.425, 2.894, 19.889], [8.296, 2.791, 22.109], [3.051, 9.778, 22.115], [0.524, 2.932, 19.601], [7.251, 9.871, 18.587], [7.321, 8.938, 14.741], [9.71, 4.539, 21.624], [1.939, 8.025, 21.823], [7.183, 4.544, 21.829], [1.935, 4.526, 21.818], [3.634, 4.954, 17.803], [9.669, 2.787, 23.581], [5.714, 8.034, 23.222], [3.051, 2.778, 22.11], [8.741, 4.462, 15.034], [4.43, 9.36, 16.411], [7.406, 2.571, 15.907], [9.793, 5.207, 12.419], [4.285, 8.732, 14.358], [4.869, 3.38, 15.585], [10.04, 5.974, 15.926], [5.736, 9.058, 12.654], [9.43, 3.148, 17.3], [4.944, 2.585, 12.124], [3.679, 0.155, 17.775], [7.326, 0.569, 14.769], [0.777, 0.713, 15.453], [10.272, 3.58, 11.45], [2.75, 2.204, 15.792], [3.328, 7.988, 17.836], [9.716, 1.904, 14.813], [1.878, 9.672, 18.273]]}, "run_times": ["melt and quench of 2 cells with the learned potential PET-MAD, 64 runs (162 atoms): 2,800 to 8,957 s each on 4 vCPUs (AMD EPYC, Intel Xeon).", "r²SCAN relaxation, 122 runs (162 atoms): 133 to 1,452 s each on 16 vCPUs (AMD EPYC, Intel Xeon).", "HSE06 single point, 2 runs (162 atoms): 422 to 810 s each on 16 vCPUs (AMD EPYC, Intel Xeon)."]}